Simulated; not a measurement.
{"formula": "NaNpBr5", "space_group": "C2/c", "property": "effective masses", "method": {"name": "r²SCAN+rVV10 without spin–orbit coupling or phonons, as the bare bands' conductivity masses, averaged over each edge's carriers at 300 K", "program": "The DFT code and BoltzTraP2 26.3.1"}, "notes": ["A carrier's mass is the harmonic mean over directions.", "The distance to the next band is the least at one k-point, among the states within 0.1 eV of the edge.", "The moments are held in their order, which a real crystal may have lost at 300 K. Another order, even of nearly the same energy, can halve or double a heavy mass.", "In reality an actinide's 5f bands are much changed by spin–orbit coupling and by correlation, which are left out, so the figures for any edge that is made of them are only a rough guide.", "Coordinates of k are in the reciprocal axes of the conventional cell.", "The remaining notes are on the crystal's structure and ground state.", "A partly filled 5f shell has several states in r²SCAN, and a calculation can end in one that is up to 0.1 eV per atom above the lowest, with another gap and another ranking of the magnetic orders.", "The ground state's moments on neptunium are the spins alone, without the orbital moments that spin–orbit coupling brings. The real moments on neptunium, and their order, may be quite different, or they may vanish.", "r²SCAN puts the filled 5f levels of neptunium too high and the empty ones too low, so the real gap may be much wider than r²SCAN's, as it was by 1.5 to 2 eV in our tests of three dioxides.", "With spin–orbit coupling a gap in r²SCAN+rVV10 is usually too narrow, so it needn't be nearer the real one than the gap without.", "r²SCAN+rVV10 can choose the wrong magnetic order, or give one to a crystal that really has none."], "caution": "Some of these results are doubtful; see the notes after them.", "values": {"electron_mass_mₑ": 16, "electron_masses_by_direction_mₑ": {"at 9° from [101]": 7.7, "along b": 30, "at 5° from [10−1]": 38}, "electron_density_of_states_mass_mₑ": 11, "effective_density_of_conduction_states_at_300_K_per_cm3": 9.7e+20, "conduction_bottom_at": "zone-boundary point k = (1, 0, −0.5)", "distance_to_the_next_conduction_band_of_its_spin_eV": 0.03, "hole_mass_mₑ": 10, "hole_masses_by_direction_mₑ": {"at 3° from a": 7.1, "along b": 8.1, "at 3° from the normal to the ab plane": 32}, "hole_density_of_states_mass_mₑ": 6.2, "effective_density_of_valence_states_at_300_K_per_cm3": 3.9e+20, "valence_top_at": "zone-boundary point k = (1, 0, 0)", "distance_to_the_next_valence_band_of_its_spin_eV": 0.21}, "structure": {"cell": {"a": 10.369, "b": 9.062, "c": 10.98, "beta": 114.38}, "sites": [["Na", "4e", 0, 0.0914, 0.25], ["Np", "4c", 0.25, 0.25, 0], ["Br", "4e", 0, 0.746, 0.25], ["Br", "8f", 0.0921, 0.3361, 0.1316], ["Br", "8f", 0.1956, 0.0394, 0.5255]], "relaxed_in": "r²SCAN+rVV10", "starting_structure": "a calculated one from the Alexandria database"}, "ground_state": {"method": "r²SCAN+rVV10", "program": "dft", "energy_above_hull_meV_per_atom": 48, "magnetic_order": "antiferromagnetic"}, "notes_on_the_results": {"notes": ["HSE06 puts the conduction bottom at zone-boundary point k = (0.5, 0.5, 0), so the electrons' masses may differ from these.", "The gap of these bands, 1.41 eV, is well under HSE06's, 2.77, so their edges may be other states than the real ones, or have other shapes.", "The remaining notes are on the crystal's structure and ground state.", "The crystal's relaxation moved far from the starting structure."], "on_the_method": {"known_error": "We have no test on magnets or on bands as narrow as its electrons' and holes', whose masses depend strongly on the functional, and whose real carriers often hop as small polarons."}}, "run_times": {"this_property": ["r²SCAN+rVV10 single point with band energies, 4 runs (14 atoms, 96 k-points, spin-polarised): from 7.9 min to 14 min (both of those: bands at 320 k-points) on 16 vCPUs (Intel Xeon), summing to 46 min.", "BoltzTraP2, band interpolation and Boltzmann transport (14 atoms, 14 bands, 330 irreducible k-points): 5 s on 4 vCPUs (AMD EPYC).", "Together these used 12 vCPU-hours."]}}